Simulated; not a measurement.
{"material": "amorphous Al₀.₈Be₀.₂O₁.₄ on GaN", "family": "amorphous insulators on GaN and silicon carbide", "design": {"channel": "GaN", "host": "Al", "guest": "Be", "share": 0.2, "nitrogen": 0}, "what": "one cell of amorphous Al₀.₈Be₀.₂O₁.₄", "formula": "Al44Be11O77", "method": "Quenched from the melt with the learned potential PET-MAD, which also gave the vibrations, and relaxed with its cell in r²SCAN (our DFT code). The gap with vibrations is from one snapshot, so its difference from the gap at rest is noisy. A gap is at Γ. It passes over one filled level for every 20 anions, and up to as many empty ones that are spread over fewer than ten atoms. Our DFT code is version 0.2.0, and VASP is version 6.6.1, in our patched build r10. PET-MAD gives forces in two ways, as the gradient of its energy and by a quicker direct prediction, which needn't agree with it. This cell was quenched with the gradient, and the glasses in the method's own check against measurements with the direct forces. The optical permittivity is from r²SCAN in VASP.", "check_against_measurements": {"summary": "Barriers for holes were compared with 18 photoemission values from three groups, mostly of simple oxides on GaN. A change of insulator within one group's values was 0.63 eV off, against 1.03 eV for predicting no change, but among the metal oxides alone it was hardly better than predicting no change. Barriers for electrons failed the same check (1.6 eV off, no better than no change), and oxynitrides, the interface's own dipole and the other properties are unchecked.", "properties": {"barrier for holes": {"bar": "missed, with an error in a change of 0.63 eV, where 0.5 was allowed and predicting no change gives 1.03", "least_change_taken_as_resolved": "0.65 eV"}}, "failed": {"barrier for electrons": "an error in a change of 1.63 eV, against a bar of 0.50 and 1.60 for predicting no change"}}, "known_limit": "Against 12 measured cases on GaN and SiC, ten of this method's conduction edges were within about 0.8 eV, as often high as low. MgO's was about 3 eV too low, and that of an oxide of Al and Ti 1.5 eV too high. So a change in the barrier for electrons between insulators was no better than predicting none.", "caveats": ["By our own rule, a cell is partly crystallised if its cations' strongest Bragg peak is over half a perfect crystal's. Glassy ones have 0.15 to 0.4 of it, and some lie between.", "The hybrid's gaps of these glasses can miss those of real films by about 2 eV either way. Silica's is 9.9 eV against a measured 8.9 (Afanas'ev and Stesmans, 2000), and MgO's barriers on GaN are 2.3 eV for holes and 0.1 for electrons, against a measured 1.2 and 2.8 (Supardan and colleagues, 2019)."], "quench_ps": 14.4, "partly_crystallised": false, "density_g_cm3": 2.877, "optical_permittivity_zz": 2.684, "gap_ev": {"r2scan": 4.327, "hse06": 5.401, "dielectric_dependent_pbe0": 7.376, "dielectric_dependent_pbe0_with_vibrations": 7.159}, "cations": {"Al": {"anions_around": 4.341, "median_bond_angstrom": 1.795}, "Be": {"anions_around": 3.364, "median_bond_angstrom": 1.58}}, "largest_force_left_ev_angstrom": 0.009, "structure_from_learned_potential": {"lattice_angstrom": [[11.354, 0.0, 0.0], [0.0, 11.354, 0.0], [0.0, 0.0, 11.354]], "sites_fractional": [["Be", 0.4342, 0.7506, 0.9278], ["O", 0.713, 0.1092, 0.5611], ["Al", 0.0394, 0.7502, 0.5355], ["Al", 0.6459, 0.1636, 0.924], ["O", 0.3187, 0.2818, 0.0469], ["O", 0.1335, 0.677, 0.769], ["Al", 0.0372, 0.3495, 0.4005], ["O", 0.8521, 0.9944, 0.9491], ["O", 0.1634, 0.9324, 0.7924], ["O", 0.054, 0.9413, 0.297], ["Al", 0.8546, 0.8422, 0.9618], ["Be", 0.804, 0.0636, 0.0723], ["Al", 0.3687, 0.2415, 0.8871], ["O", 0.2298, 0.031, 0.3898], ["O", 0.0997, 0.9465, 0.0328], ["O", 0.6986, 0.9737, 0.1097], ["Al", 0.1773, 0.9773, 0.6403], ["Al", 0.6175, 0.9114, 0.9883], ["O", 0.4856, 0.8394, 0.0192], ["O", 0.3189, 0.9622, 0.1593], ["Be", 0.1608, 0.4996, 0.3427], ["Al", 0.8813, 0.5184, 0.889], ["Al", 0.4869, 0.2907, 0.1142], ["O", 0.7985, 0.8838, 0.3092], ["Be", 0.2512, 0.4028, 0.5476], ["Al", 0.5073, 0.7882, 0.3938], ["Al", 0.2243, 0.786, 0.8385], ["O", 0.7676, 0.8842, 0.5517], ["O", 0.3735, 0.8124, 0.8173], ["O", 0.5255, 0.9232, 0.4654], ["Al", 0.7074, 0.2255, 0.665], ["Al", 0.4171, 0.8431, 0.1598], ["O", 0.3473, 0.1758, 0.7462], ["O", 0.5762, 0.5614, 0.2593], ["Al", 0.4478, 0.1521, 0.6358], ["O", 0.0304, 0.4723, 0.2952], ["O", 0.1837, 0.3983, 0.4316], ["O", 0.7683, 0.3573, 0.6302], ["O", 0.8823, 0.3614, 0.9154], ["Al", 0.912, 0.9398, 0.593], ["O", 0.2083, 0.4916, 0.0956], ["O", 0.9547, 0.4452, 0.4955], ["O", 0.3799, 0.6904, 0.1581], ["O", 0.5263, 0.0159, 0.6747], ["O", 0.6033, 0.2743, 0.215], ["Be", 0.6897, 0.6613, 0.9474], ["Al", 0.7878, 0.7852, 0.4309], ["Al", 0.6637, 0.9501, 0.2562], ["O", 0.1629, 0.125, 0.1698], ["O", 0.2154, 0.7387, 0.9844], ["Al", 0.8821, 0.0925, 0.8394], ["Al", 0.0745, 0.0544, 0.4341], ["Al", 0.6327, 0.9693, 0.5695], ["O", 0.4324, 0.6633, 0.4677], ["Al", 0.0142, 0.3008, 0.849], ["Al", 0.1922, 0.9871, 0.2435], ["Al", 0.2868, 0.697, 0.4158], ["O", 0.593, 0.0265, 0.8997], ["O", 0.7113, 0.7984, 0.9351], ["Be", 0.3171, 0.4133, 0.0712], ["O", 0.9776, 0.7743, 0.899], ["Be", 0.0157, 0.1536, 0.6551], ["O", 0.9332, 0.0479, 0.7017], ["O", 0.9943, 0.3069, 0.1092], ["O", 0.3475, 0.8347, 0.3628], ["Al", 0.4984, 0.5892, 0.1096], ["Al", 0.7867, 0.1272, 0.4217], ["O", 0.558, 0.2618, 0.6612], ["O", 0.4553, 0.6179, 0.9475], ["O", 0.4366, 0.1301, 0.472], ["Al", 0.0755, 0.7964, 0.0316], ["Al", 0.3679, 0.9818, 0.4505], ["O", 0.4426, 0.4436, 0.1095], ["Al", 0.4416, 0.8861, 0.6979], ["Al", 0.6193, 0.5642, 0.4079], ["O", 0.6496, 0.6234, 0.071], ["O", 0.8249, 0.2584, 0.355], ["O", 0.4203, 0.172, 0.2111], ["O", 0.1082, 0.4151, 0.8962], ["O", 0.3704, 0.3988, 0.8439], ["O", 0.1224, 0.1137, 0.5858], ["O", 0.6521, 0.7164, 0.4197], ["Be", 0.0074, 0.7428, 0.7728], ["O", 0.0859, 0.6996, 0.157], ["Al", 0.9234, 0.9223, 0.2187], ["O", 0.9589, 0.5549, 0.0272], ["Al", 0.5337, 0.3742, 0.5548], ["Al", 0.7089, 0.3461, 0.3051], ["O", 0.0699, 0.9095, 0.537], ["Be", 0.9518, 0.6592, 0.1407], ["Be", 0.3447, 0.4373, 0.7069], ["O", 0.7617, 0.1892, 0.0311], ["O", 0.9607, 0.5124, 0.7469], ["Al", 0.3063, 0.1297, 0.107], ["O", 0.5206, 0.2451, 0.9633], ["O", 0.7522, 0.583, 0.8652], ["Al", 0.8391, 0.319, 0.0613], ["Al", 0.23, 0.6393, 0.149], ["O", 0.769, 0.4125, 0.1583], ["Al", 0.119, 0.52, 0.7681], ["Al", 0.9075, 0.4078, 0.6361], ["Al", 0.7242, 0.5589, 0.1902], ["O", 0.7539, 0.4916, 0.3704], ["O", 0.6545, 0.0802, 0.3389], ["O", 0.4103, 0.5659, 0.7215], ["O", 0.2044, 0.4472, 0.6691], ["Al", 0.906, 0.5483, 0.3686], ["O", 0.9898, 0.2822, 0.6956], ["O", 0.3211, 0.9352, 0.6003], ["Al", 0.1481, 0.0367, 0.92], ["O", 0.5841, 0.522, 0.5533], ["O", 0.9171, 0.6948, 0.4472], ["O", 0.5849, 0.3189, 0.4194], ["O", 0.9518, 0.7892, 0.6618], ["O", 0.915, 0.047, 0.4666], ["Al", 0.525, 0.1893, 0.3377], ["O", 0.284, 0.1006, 0.9519], ["O", 0.1719, 0.6875, 0.5131], ["O", 0.3815, 0.3813, 0.5771], ["Al", 0.0218, 0.178, 0.1998], ["O", 0.2385, 0.6002, 0.3051], ["O", 0.9151, 0.8131, 0.1039], ["Al", 0.0676, 0.4431, 0.0525], ["O", 0.539, 0.7778, 0.6526], ["Be", 0.4244, 0.5263, 0.8521], ["O", 0.5459, 0.8501, 0.25], ["O", 0.7535, 0.1757, 0.8046], ["Al", 0.4934, 0.6369, 0.6153], ["O", 0.0293, 0.1496, 0.8857], ["O", 0.0484, 0.2016, 0.3542], ["O", 0.9057, 0.0721, 0.1713], ["O", 0.8576, 0.6279, 0.2339]]}, "structure_after_r2scan": {"lattice_angstrom": [[11.221, -0.091, -0.216], [-0.091, 11.238, -0.014], [-0.216, -0.014, 11.532]], "sites_fractional": [["Be", 0.3971, 0.7483, 0.9385], ["O", 0.717, 0.1163, 0.5599], ["Al", 0.0435, 0.7565, 0.5409], ["Al", 0.642, 0.155, 0.9195], ["O", 0.3175, 0.2761, 0.043], ["O", 0.1339, 0.6787, 0.7656], ["Al", 0.0057, 0.3401, 0.4003], ["O", 0.8478, 0.9915, 0.9446], ["O", 0.1637, 0.9418, 0.7812], ["O", 0.0557, 0.9377, 0.2973], ["Al", 0.8579, 0.8379, 0.9609], ["Be", 0.8024, 0.06, 0.0672], ["Al", 0.3689, 0.2357, 0.8841], ["O", 0.2318, 0.0366, 0.3951], ["O", 0.0923, 0.9456, 0.0155], ["O", 0.6933, 0.9727, 0.107], ["Al", 0.1877, 0.9947, 0.6378], ["Al", 0.6105, 0.9025, 0.9873], ["O", 0.4766, 0.8336, 0.0234], ["O", 0.3125, 0.9557, 0.1611], ["Be", 0.1508, 0.4839, 0.3592], ["Al", 0.8772, 0.5216, 0.889], ["Al", 0.4897, 0.2844, 0.1122], ["O", 0.7989, 0.8841, 0.305], ["Be", 0.2401, 0.3936, 0.5549], ["Al", 0.5061, 0.7902, 0.3942], ["Al", 0.2275, 0.7979, 0.8168], ["O", 0.7714, 0.8891, 0.5476], ["O", 0.3797, 0.8126, 0.808], ["O", 0.5269, 0.9261, 0.4649], ["Al", 0.707, 0.2294, 0.6664], ["Al", 0.4125, 0.8389, 0.1589], ["O", 0.3484, 0.1664, 0.7429], ["O", 0.5759, 0.5652, 0.2567], ["Al", 0.4486, 0.151, 0.6336], ["O", 0.0216, 0.4682, 0.3013], ["O", 0.1626, 0.3822, 0.4452], ["O", 0.767, 0.3636, 0.6357], ["O", 0.8808, 0.3629, 0.9158], ["Al", 0.9179, 0.9442, 0.5933], ["O", 0.2069, 0.4811, 0.1093], ["O", 0.9486, 0.4556, 0.4991], ["O", 0.3746, 0.6834, 0.1655], ["O", 0.5384, 0.0216, 0.6723], ["O", 0.6074, 0.272, 0.2169], ["Be", 0.6842, 0.6564, 0.9478], ["Al", 0.7895, 0.7908, 0.4283], ["Al", 0.664, 0.9531, 0.252], ["O", 0.1653, 0.1197, 0.1693], ["O", 0.2381, 0.7597, 0.9631], ["Al", 0.8805, 0.0898, 0.8372], ["Al", 0.0752, 0.0596, 0.4328], ["Al", 0.6378, 0.9724, 0.568], ["O", 0.4347, 0.6668, 0.473], ["Al", 0.0107, 0.3043, 0.8498], ["Al", 0.1963, 0.9862, 0.2526], ["Al", 0.2856, 0.6971, 0.4287], ["O", 0.584, 0.0163, 0.8962], ["O", 0.7093, 0.7937, 0.9379], ["Be", 0.3154, 0.4058, 0.0762], ["O", 0.977, 0.7639, 0.8973], ["Be", 0.0161, 0.1619, 0.6554], ["O", 0.9332, 0.0541, 0.7008], ["O", 0.9937, 0.305, 0.1069], ["O", 0.341, 0.8344, 0.3681], ["Al", 0.4956, 0.5868, 0.1076], ["Al", 0.79, 0.132, 0.4262], ["O", 0.5568, 0.2657, 0.6575], ["O", 0.4399, 0.6139, 0.9529], ["O", 0.4411, 0.1334, 0.4709], ["Al", 0.0962, 0.7937, 0.0185], ["Al", 0.3712, 0.9828, 0.4533], ["O", 0.4439, 0.4374, 0.1122], ["Al", 0.4551, 0.8901, 0.7019], ["Al", 0.6187, 0.5654, 0.4048], ["O", 0.648, 0.6173, 0.0696], ["O", 0.8352, 0.2716, 0.3723], ["O", 0.4226, 0.1656, 0.2076], ["O", 0.1093, 0.4193, 0.8996], ["O", 0.3737, 0.3929, 0.8389], ["O", 0.1218, 0.1268, 0.5843], ["O", 0.6522, 0.7192, 0.4188], ["Be", 0.0035, 0.7362, 0.7711], ["O", 0.1014, 0.7003, 0.1441], ["Al", 0.9235, 0.9174, 0.2156], ["O", 0.957, 0.5554, 0.0282], ["Al", 0.5301, 0.3752, 0.5499], ["Al", 0.7126, 0.3501, 0.306], ["O", 0.075, 0.9166, 0.5393], ["Be", 0.9546, 0.6653, 0.1361], ["Be", 0.3495, 0.4368, 0.7049], ["O", 0.7591, 0.1872, 0.0278], ["O", 0.959, 0.5201, 0.7522], ["Al", 0.3045, 0.1223, 0.1027], ["O", 0.5204, 0.2383, 0.9636], ["O", 0.7421, 0.577, 0.8657], ["Al", 0.836, 0.3202, 0.0591], ["Al", 0.231, 0.6209, 0.1786], ["O", 0.7719, 0.4114, 0.1606], ["Al", 0.1219, 0.5208, 0.7716], ["Al", 0.907, 0.4175, 0.6371], ["Al", 0.7265, 0.5605, 0.1916], ["O", 0.7548, 0.4984, 0.365], ["O", 0.6599, 0.0829, 0.3384], ["O", 0.4251, 0.5625, 0.7222], ["O", 0.2048, 0.4478, 0.6741], ["Al", 0.9088, 0.5566, 0.3702], ["O", 0.9899, 0.2901, 0.6975], ["O", 0.3294, 0.9441, 0.6019], ["Al", 0.1462, 0.0368, 0.9112], ["O", 0.5868, 0.5233, 0.5482], ["O", 0.9209, 0.7032, 0.4465], ["O", 0.5853, 0.3233, 0.4167], ["O", 0.9544, 0.7936, 0.6614], ["O", 0.9174, 0.0507, 0.4675], ["Al", 0.5262, 0.1898, 0.3365], ["O", 0.2869, 0.0941, 0.9484], ["O", 0.176, 0.6924, 0.5259], ["O", 0.3766, 0.381, 0.5747], ["Al", 0.0251, 0.1741, 0.1932], ["O", 0.2332, 0.5882, 0.3271], ["O", 0.9166, 0.8084, 0.1025], ["Al", 0.0647, 0.442, 0.0517], ["O", 0.5512, 0.7831, 0.6527], ["Be", 0.4271, 0.5235, 0.8529], ["O", 0.5411, 0.8535, 0.2529], ["O", 0.7487, 0.171, 0.8035], ["Al", 0.5039, 0.6388, 0.618], ["O", 0.029, 0.1525, 0.8843], ["O", 0.0452, 0.1968, 0.3449], ["O", 0.9061, 0.0676, 0.1659], ["O", 0.8649, 0.6318, 0.2325]]}, "run_times": ["r²SCAN and HSE06 on the channel's crystal in our DFT code (4 atoms): 11 s on 16 vCPUs (Intel Xeon).", "melt and quench of the insulator on the channel with PET-MAD, 10 runs (309 atoms): 724 to 2,104 s each on 16 vCPUs (AMD EPYC, Intel Xeon).", "r²SCAN relaxation of the stack in our DFT code, 10 runs (399 atoms): 314 to 657 s each on 16 vCPUs (AMD EPYC, Intel Xeon).", "melt, quench and vibrations of the glass with PET-MAD, on its energy's gradient, 6 runs (132 atoms): 3,872 to 4,116 s each on 4 vCPUs (Intel Xeon).", "r²SCAN relaxation of the glass in our DFT code, 6 runs (132 atoms): 118 to 235 s each on 16 vCPUs (AMD EPYC).", "levels of the glass in our DFT code, once with HSE06 and twice with dielectric-dependent PBE0, 6 runs (132 atoms): 149 to 251 s each on 16 vCPUs (AMD EPYC, Intel Xeon)."]}